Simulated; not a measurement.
{"formula": "CaAgRhF6", "space_group": "P4_2nm", "property": "band gap", "method": {"name": "HSE06, without phonons or spin–orbit coupling, but for the values that name the coupling", "program": "dft"}, "notes": ["If this gap lies between the filled and the empty d levels of Rh, excitations within that shell can absorb light far below it."], "structure": {"cell": {"a": 5.111, "c": 10.268}, "sites": [["Ag", "2a", 0, 0, 0], ["Ca", "2a", 0, 0, 0.3274], ["Rh", "2a", 0, 0, 0.664], ["F", "4c", 0.1767, 0.1767, 0.5151], ["F", "4c", 0.1895, 0.1895, 0.805], ["F", "4c", 0.2251, 0.2251, 0.1721]], "relaxed_in": "r²SCAN", "starting_structure": "a calculated one from the Alexandria database"}, "values": {"band_gap_eV": 3.85, "gap_type": "direct", "valence_top_at": "A", "conduction_bottom_at": "A", "least_direct_gap_eV": 3.85, "band_gap_with_spin_orbit_eV": 3.83}, "ground_state": {"method": "r²SCAN", "program": "dft", "energy_above_hull_meV_per_atom": 38, "band_gap_eV": 2.16, "magnetic_order": "none"}, "notes_on_the_results": {"notes": ["The gap with spin–orbit coupling is HSE06's, less the 0.02 eV that the coupling takes from the gap in r²SCAN on this structure."], "on_the_method": {"known_error": "In our tests on 13 compounds of Ru, Rh or Os without moments, to which it gave under 2.3 eV, HSE06's gap was always wider than the measured one, by 0.35 eV on average."}}, "run_times": {"this_property": ["HSE06 single point with band energies (18 atoms, 75 k-points, bands at 7 k-points): 65 s on 16 vCPUs (AMD EPYC).", "r²SCAN+SOC single point with band energies (18 atoms, 75 k-points, with a search for the band edges over many further k-points): 59 s on 16 vCPUs (AMD EPYC).", "Together these used 33 vCPU-minutes.", "Of these, the runs added for a study of the band edges with spin–orbit coupling (methods run: r²SCAN+SOC) used 16 vCPU-minutes.", "A calculation may also rest on runs that weren't added for it."]}}